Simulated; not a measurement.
{"formula": "FeRh2Se4", "space_group": "C2/m", "property": "lattice thermal conductivity", "of": {"temperature_K": 600}, "method": {"name": "the phonons' Boltzmann equation with three-phonon, four-phonon and isotope scattering but none by electrons or spins, and wave-like tunnelling between branches, on forces from r²SCAN", "program": "The DFT code, phono3py 4.13 and FourPhonon 1.3, with our own scripts for the force constants", "known_error": "In our test of r²SCAN near 300 K on 7 crystals with such strongly damped phonons, it was typically a factor of 1.4 from the measured value, and mostly too low. None of those was a metal or a magnet, or held hydrogen."}, "notes": ["The crystal is taken as perfectly ordered, and any mixing of its elements on one kind of site, as in a solid solution, would usually lower the conductivity, and greatly if their masses differ widely.", "The conductivity is a mean over directions, for the perfect lattice as it is at 0 K, whether or not that survives to this temperature.", "The force constants were fitted to the forces in 100 randomly displaced supercells, without the long-range forces of Born charges, for which the crystal's gap in r²SCAN is too narrow.", "The forces are those of the antiferromagnetic state that was calculated, at 0 K. Heat that the spins carry is left out, and so is their scattering of phonons. That scattering would lower the lattice's part, above all where the spins are disordered. In our test at 300 K, MnF₂, MnO and MnTe, and NiO and Fe₂O₃ with a U, came out at 0.7 to 1.4 times their measured conductivities, but Cr₂O₃ at 3.4 times.", "The strongest bonds set the cubic forces' share, which says little of a loosely held atom.", "The carriers' medians are weighted by the heat that each mode carries, and that of the free path needn't be the product of the other two. These medians follow whichever modes still carry the heat, so more scattering can raise them.", "The carriers' speed along a direction is only its part that way, and the figures that name no direction are of the mean.", "Branches are counted from the lowest at each wavevector.", "The phonons' mesh has 1,530 wavevectors, and a listed mode's share of the heat is that of all its equivalent wavevectors together. The modes nearest Γ also stand for the longer waves that the mesh misses, so their shares, and those of the lowest frequencies, depend on the mesh. The four-phonon rates are sampled at random, so the lifetime and share of a mode that is scattered mostly that way can be far off.", "Tunnelling between branches is in the conductivity, and is left out of the shares of the heat and of the medians.", "The grains' walls are taken to scatter every phonon. The values by axis within one grain have the bulk crystal's tunnelling.", "As calculated, the crystal has no gap, or one of under 0.1 eV. Heat that electrons carry, which is most of a good metal's, is left out, and so is their scattering of phonons.", "An element's sites are numbered in the order in which the structure lists them.", "The heat capacity and the diffusivity too are the vibrations' alone.", "Wavevectors q are in the reciprocal axes of the conventional cell.", "The remaining notes are on the crystal's structure and ground state.", "A non-collinear magnetic order, of which none was calculated, may be lower.", "r²SCAN's large moments can open a gap in a chalcogenide or pnictide of Fe, Co or Ni that is really a metal, as FeSe is, though a real gap may also be over twice as wide.", "r²SCAN can choose the wrong magnetic order, or give one to a crystal that really has none."], "caution": "Some of these results are doubtful; see the notes after them.", "values": {"conductivity_W_per_m_K": 1.5, "conductivity_by_axis_W_per_m_K": {"a": 0.91, "b": 2.0, "c": 1.7}, "principal_conductivities_W_per_m_K": [0.73, 1.7, 2.0], "isotopically_pure_conductivity_W_per_m_K": 1.5, "conductivity_in_100_nm_grains_W_per_m_K": 1.3, "conductivity_by_axis_within_one_100_nm_grain_W_per_m_K": {"a": 0.81, "b": 1.8, "c": 1.5}, "frequency_below_which_heat_is_carried_in_100_nm_grains_cm-1": {"50%": 63, "90%": 133}, "percent_of_heat_by_the_lowest_three_branches_in_100_nm_grains": 73, "lattice_thermal_diffusivity_mm2_per_s": 0.7, "isochoric_heat_capacity_MJ_per_m3_K": 2.14, "heat_carriers": {"median_free_path_nm": 6.3, "median_speed_km_per_s": 2.3, "median_lifetime_ps": 2.6, "percent_of_heat_capacity_that_carries_half_the_heat": 1.8}, "heat_carriers_along_the_best_direction": {"median_speed_km_per_s": 1.9, "median_lifetime_ps": 2.1, "percent_of_heat_capacity_that_carries_half_the_heat": 1.5}, "heat_carriers_along_the_worst_direction": {"median_speed_km_per_s": 1.2, "median_lifetime_ps": 3.3, "percent_of_heat_capacity_that_carries_half_the_heat": 0.64}, "frequency_below_which_heat_is_carried_cm-1": {"50%": 57, "90%": 126}, "percent_of_heat_by_frequency_cm-1": {"0 to 20": 8, "20 to 40": 24, "40 to 60": 22, "60 to 80": 17, "80 to 100": 13, "100 to 120": 6, "120 to 140": 4, "140 to 160": 2, "160 to 180": 2, "over 180": 4}, "percent_of_heat_by_branch": {"1": 19, "2": 30, "3": 27, "4": 6, "5": 3, "6": 3, "7 to 21": 12}, "modes_that_carry_the_most_heat": [{"branch": 3, "at": "q = (0, 1/17, 0)", "equivalent_wavevectors": 2, "frequency_cm-1": 25, "speed_km_per_s": 4.7, "lifetime_ps": 18, "percent_of_heat": 2.1}, {"branch": 3, "at": "q = (1/45, 1/17, −1/9)", "equivalent_wavevectors": 4, "frequency_cm-1": 39, "speed_km_per_s": 4.6, "lifetime_ps": 8.4, "percent_of_heat": 1.8}, {"branch": 3, "at": "q = (1/5, 0, 0)", "equivalent_wavevectors": 2, "frequency_cm-1": 21, "speed_km_per_s": 3.4, "lifetime_ps": 22, "percent_of_heat": 1.5}, {"branch": 2, "at": "q = (2/9, 1/17, −1/9)", "equivalent_wavevectors": 4, "frequency_cm-1": 23, "speed_km_per_s": 2.7, "lifetime_ps": 19, "percent_of_heat": 1.4}, {"branch": 2, "at": "q = (1/45, 0, −1/9)", "equivalent_wavevectors": 2, "frequency_cm-1": 18, "speed_km_per_s": 2.9, "lifetime_ps": 27, "percent_of_heat": 1.4}, {"branch": 3, "at": "q = (1/45, 0, −1/9)", "equivalent_wavevectors": 2, "frequency_cm-1": 27, "speed_km_per_s": 4.2, "lifetime_ps": 11, "percent_of_heat": 1.2}, {"branch": 3, "at": "q = (2/9, 1/17, −1/9)", "equivalent_wavevectors": 4, "frequency_cm-1": 35, "speed_km_per_s": 4.2, "lifetime_ps": 6.7, "percent_of_heat": 1.2}, {"branch": 2, "at": "q = (1/45, 1/17, −1/9)", "equivalent_wavevectors": 4, "frequency_cm-1": 20, "speed_km_per_s": 2.7, "lifetime_ps": 16, "percent_of_heat": 1.1}], "heat_capacity_weighted_anharmonic_linewidth_percent_of_frequency": 5.2, "cubic_forces_at_classical_thermal_displacements_percent_of_harmonic": 27, "four_phonon_percent_of_heat_carrying_phonons_scattering": 16, "tunnelling_percent_of_conductivity": 15}, "structure": {"cell": {"a": 12.927, "b": 3.718, "c": 6.471, "beta": 120.75}, "sites": [["Fe", "2a", 0, 0, 0], ["Rh", "4i", 0.2559, 0, 0.2649], ["Se", "4i", 0.1328, 0, 0.4598], ["Se", "4i", 0.3676, 0, 0.0354]], "relaxed_in": "r²SCAN", "starting_structure": "a calculated one from the Materials Project"}, "ground_state": {"method": "r²SCAN", "program": "dft", "energy_above_hull_meV_per_atom": 41, "magnetic_order": "antiferromagnetic"}, "notes_on_the_results": {"notes": ["The direction of the lowest principal value lies 6° from the normal to b and c.", "The conductivity would be 19% higher without four-phonon scattering, and unchanged in the relaxation-time approximation.", "Our own correction for the longest sound waves, which phono3py's mesh samples poorly, gives 8% of the conductivity.", "Tunnelling isn't calculated again for the mean values without four-phonon scattering, with one isotope of each element and in grains, but is held at 0.22 W/(m K).", "By the fitted force constants, the lowest optical mode at Γ is 94 cm⁻¹, moving the atoms mostly along b, with 81% of its kinetic energy on Fe and 12% on Rh; and the lowest mode of the waves that double the cell, at q = (1, 0, 1/2), is 38 cm⁻¹, with 57% of its kinetic energy on Se (40% on Se1 and 17% on Se2) and 35% on Rh. Under 40 cm⁻¹ the fit can be off by tens of cm⁻¹, and can hide a weak instability.", "At 600 K its phonons are strongly damped. Heat then also shifts their frequencies, which is left out, and can change the value by a third or more.", "A separate calculation of its harmonic spectrum, by frozen waves, found no imaginary mode at its own wavevectors."]}, "run_times": {"this_property": ["Drawing of randomly displaced supercells: 2 s on 4 vCPUs (AMD EPYC).", "r²SCAN single point, 104 runs (spin-polarised): from 2.3 min (42 atoms, 28 k-points) to 17 min (70 atoms, 24 k-points) on 16 vCPUs, summing to 11 h.", "phono3py and FourPhonon, phonon Boltzmann transport with three-phonon scattering and randomly sampled four-phonon processes, after a fit of force constants to given forces (7 atoms, 1,530 three-phonon q-points): 7.1 min on 16 vCPUs (AMD EPYC).", "Together these used 185 vCPU-hours."]}}